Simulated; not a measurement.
{"formula": "TiFe3Si2", "space_group": "P-3m1", "property": "refractive index and optical absorption", "method": {"name": "r²SCAN by independent particles, moved to HSE06's gap, without excitons, local fields, phonons or spin–orbit coupling", "program": "dft"}, "notes": ["The onsets share the error of HSE06's gap. In our tests on eight compounds of Cr, Fe, Co or Ni without moments, HSE06's gap was always wider than the measured one, by 0.5 to 2.3 eV, about as much as it lay above plain r²SCAN's.", "The remaining notes are on the crystal's structure and ground state.", "r²SCAN puts the magnetic metals Cr, Fe and Co too low in energy beside many of their compounds, so one that has been made can seem unstable, most of all where that element is among its competing phases.", "In an intermetallic compound, boride, carbide or silicide of a transition metal, the gap in r²SCAN can be too wide as well as too narrow."], "caution": "Some of these results are doubtful; see the notes after them.", "structure": {"cell": {"a": 3.945, "c": 9.678}, "sites": [["Ti", "2d", "1/3", "2/3", 0.1697], ["Fe", "2c", 0, 0, 0.2576], ["Fe", "2d", "1/3", "2/3", 0.4227], ["Fe", "2d", "1/3", "2/3", 0.9155], ["Si", "1a", 0, 0, 0], ["Si", "1b", 0, 0, 0.5], ["Si", "2d", "1/3", "2/3", 0.6653]], "relaxed_in": "r²SCAN", "starting_structure": "a guess, made by putting other elements into another crystal's structure, and relaxing or resizing it with learned potentials"}, "values": {"refractive_index_at_long_wavelengths": 4.6, "electronic_permittivity": 21.1, "refractive_index_at_589_nm": 5.46, "refractive_index_at_589_nm_by_polarisation": {"across c": 5.27, "along c": 5.81}, "birefringence_at_long_wavelengths": 0.031, "birefringence_at_589_nm": 0.542, "abbe_number": null, "onset_of_direct_absorption_at_1_per_μm_eV": 1.28, "onset_above_band_gap_eV": 0.05, "onset_of_direct_absorption_at_10_per_μm_eV": 1.55, "direct_absorption_at_589_nm_per_μm": 31, "efficiency_of_an_ideal_solar_cell_0.5_μm_thick_by_direct_absorption_percent": 31.2}, "ground_state": {"method": "r²SCAN", "program": "dft", "energy_above_hull_meV_per_atom": 7, "magnetic_order": "none"}, "notes_on_the_results": {"notes": ["The shift to HSE06's gap, of 0.89 eV, is probably set by d or f levels. It would then be false for the other transitions, and this spectrum far from the real one.", "Every transition is moved up by 0.89 eV, which makes the least direct gap 1.27 eV, as in HSE06. The band gap in HSE06 is 1.23 eV, and without phonons nothing is absorbed between the two.", "The transition across r²SCAN's least direct gap, at Γ, is allowed: its Kane energy 2|p|²/m is 1.20 eV, as a mean over polarisations (1.8 across c and 0.00 along c). That is summed over the 2 transitions within about 0.03 eV of the lowest.", "Some polarisation reaches 1 per μm at 1.27 eV, and at 1.44 eV all of them do, a spread of 0.17 eV. By axis, it is first reached at 1.27 eV across c and 1.44 eV along c.", "Up to 8 eV, the mean ε₂, smoothed by 0.1 eV, has a peak of 32 at 3.7 eV.", "Light of 589 nm lies above the direct gap, so the index there is the real part of a complex one, which we haven't tested and which can change fast with the wavelength. The mean index doesn't rise from 656 nm to 486, where it is 5.53 and 4.85, so it has no Abbe number.", "Sunlight (AM1.5G) offers 38.3 mA/cm² above the band gap of 1.23 eV, of which a film 500 nm thick on a mirror, with no reflection at its front, absorbs 36.2. With only the radiative loss of a perfect absorber with that gap, a film's efficiency would be 31.2%. That is as uncertain as the absorption near the edge.", "The shift exceeds the gap that it corrects, so the strength of the absorption near the edge is uncertain."], "on_the_method": {"known_error": "In our test on pyrite, in which so large a shift was set by d levels, this method put the edge of absorption over 1 eV too high."}}, "run_times": {"this_property": ["HSE06 single point with band energies (12 atoms, 144 k-points, bands at 3 k-points): 36 s on 16 vCPUs (AMD EPYC).", "r²SCAN single point with independent-particle optics, 2 runs (12 atoms, 243 k-points): 15 s (1 k-point for the optics, 55 empty bands) and 29 min (72 empty bands, k·p interpolation between the k-points) on 4 vCPUs (AMD EPYC).", "Together these used 2.1 vCPU-hours."]}}